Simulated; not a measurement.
{"formula": "NaAgBe2Cl6", "space_group": "C2/c", "property": "refractive index and optical absorption", "method": {"name": "r²SCAN by independent particles, moved to HSE06's gap, without excitons, local fields, phonons or spin–orbit coupling", "program": "dft", "known_error": "In our tests on 54 crystals with direct gaps over 1.2 eV, it missed the refractive index measured below the gap by 3% on average, while Abbe numbers were about a quarter too high, and absorption near the edge was often only half the measured."}, "notes": ["The onsets rest on HSE06's gap, which is too narrow in such halides, and leave out excitons, which lower a real edge and so take back part of that error. In our tests on five, that gap lay from 1.5 eV under the measured edge of absorption to 0.3 above it.", "The remaining notes are on the crystal's structure and ground state.", "r²SCAN puts Cu's and Ag's filled d levels too high, so such a compound's gap is typically 1 to 2 eV too narrow, and can close."], "values": {"refractive_index_at_long_wavelengths": 1.72, "electronic_permittivity": 2.95, "refractive_index_at_589_nm": 1.74, "refractive_index_at_589_nm_by_polarisation": {"at 32° from c": 1.73, "along b": 1.74, "at 44° from a": 1.75}, "birefringence_at_long_wavelengths": 0.017, "birefringence_at_589_nm": 0.019, "abbe_number": 49, "onset_of_direct_absorption_at_1_per_μm_eV": 5.76, "onset_above_band_gap_eV": 0.54, "onset_of_direct_absorption_at_10_per_μm_eV": 7.08, "direct_absorption_at_589_nm_per_μm": 0, "efficiency_of_an_ideal_solar_cell_0.5_μm_thick_by_direct_absorption_percent": 0.0}, "structure": {"cell": {"a": 12.208, "b": 11.625, "c": 6.218, "beta": 101.93}, "sites": [["Na", "4e", 0, 0.2103, 0.25], ["Ag", "4e", 0, 0.6039, 0.25], ["Be", "8f", 0.2071, 0.0831, 0.7853], ["Cl", "8f", 0.1254, 0.4118, 0.1581], ["Cl", "8f", 0.1377, 0.2265, 0.6507], ["Cl", "8f", 0.1496, 0.0558, 0.0781]], "relaxed_in": "r²SCAN", "starting_structure": "a calculated one from the Alexandria database"}, "ground_state": {"method": "r²SCAN", "program": "dft", "energy_above_hull_meV_per_atom": 24, "magnetic_order": "none"}, "notes_on_the_results": {"notes": ["Every transition is moved up by 1.00 eV, which makes the least direct gap 5.22 eV, as in HSE06. That is also its band gap, to within 0.02 eV.", "The transition across r²SCAN's least direct gap, at Γ, is forbidden or nearly so: its Kane energy 2|p|²/m is under 0.01 eV. The first transition at that point whose mean Kane energy is 1 eV or more lies 1.04 eV higher.", "Direct absorption that is under 1 per μm, but can still matter in a thick piece, begins at the least direct gap of 5.22 eV.", "Some polarisation reaches 1 per μm at 5.66 eV, and at 6.40 eV all of them do, a spread of 0.73 eV. The first polarisation lies nearly perpendicular to the bc plane and the last at 6° from c, 79° apart."]}, "run_times": {"this_property": ["HSE06 single point with band energies (20 atoms, 12 k-points, bands at 4 k-points): 13 s on 16 vCPUs (Intel Xeon).", "r²SCAN single point with independent-particle optics (20 atoms, 40 k-points, 20-point k-mesh for the optics, 156 bands, k·p interpolation between the k-points): 1.9 min on 4 vCPUs (Intel Xeon).", "r²SCAN single point with independent-particle optics (20 atoms, 40 k-points, 1 k-point for the optics, 43 empty bands): 35 s on 4 vCPUs (Intel Xeon).", "Together these used 13 vCPU-minutes."]}}